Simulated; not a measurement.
{"formula": "SrPb2PuO6", "space_group": "C2/m", "property": "electric field gradients and quadrupole couplings", "method": {"name": "r²SCAN+U (U = 1 eV on Pu)", "program": "dft", "known_error": "In our tests on 74 crystals, none a known magnet or with a U, 83 quadrupole couplings lay typically 10% from the measured ones, but small ones can be far off, and in four salts with nearly degenerate d orbitals Fe's Mössbauer splittings were mostly 1.6 to 3 times too large."}, "notes": ["The gradients are for atoms at rest. Vzz is the tensor's principal value of largest size. A coupling is the size of eQVzz/h, for the isotope's tabulated quadrupole moment Q (Stone, IAEA, INDC(NDS)-0833, 2021). A site's number counts its element's sites in the structure's order.", "Spin–orbit coupling is left out, which can move the gradients at and beside Pb and Pu. In our tests it moved some heavy elements' by next to nothing, and Bi's in Bi₂Se₃ by over half.", "We haven't compared a gradient at Pb with measurement, so the known error doesn't cover it.", "The gradients are those of the magnetic state, whose order, uneven filling of the orbitals or slight distortion can give a site a gradient or an asymmetry that the structure's symmetry forbids. Where it makes a site's atoms differ, the largest is given. An NQR line leaves out the hyperfine field of that order, which would split it.", "The remaining notes are on the crystal's structure and ground state.", "r²SCAN+U can choose the wrong magnetic order, or give one to a crystal that really has none."], "caution": "Some of these results are doubtful; see the notes after them.", "structure": {"cell": {"a": 10.528, "b": 6.019, "c": 6.616, "beta": 125.08}, "sites": [["Sr", "2a", 0, 0, 0], ["Pb", "4i", 0.2439, 0, 0.6719], ["Pu", "2d", 0, 0.5, 0.5], ["O", "4i", 0.2978, 0, 0.2137], ["O", "8j", 0.0806, 0.2534, 0.3518]], "relaxed_in": "r²SCAN+U (U = 1 eV on Pu)", "starting_structure": "a calculated one from the Alexandria database"}, "values": {"sites": {"Sr": {"Vzz_1e21_V_per_m2": -10.0, "asymmetry": 0.49, "isotope": "87Sr", "quadrupole_coupling_size_MHz": 73.9, "highest_NQR_line_MHz": 12.1}, "Pb": {"Vzz_1e21_V_per_m2": -15.2, "asymmetry": 0.89}, "Pu": {"Vzz_1e21_V_per_m2": null}, "O1": {"Vzz_1e21_V_per_m2": 4.59, "asymmetry": 0.18, "Vzz_axis": "towards a neighbouring Pu", "isotope": "17O", "quadrupole_coupling_size_MHz": 2.84, "highest_NQR_line_MHz": 0.846}, "O2": {"Vzz_1e21_V_per_m2": -3.43, "asymmetry": 0.89, "Vzz_axis": "at 74° to its shortest bond (to Pu)", "isotope": "17O", "quadrupole_coupling_size_MHz": 2.12, "highest_NQR_line_MHz": 0.571}}}, "ground_state": {"method": "r²SCAN+U", "program": "dft", "energy_above_hull_meV_per_atom": 89, "magnetic_order": "antiferromagnetic", "kind_of_order_is_decided_in_this_method": false}, "notes_on_the_results": {"notes": ["In 10²¹ V/m², Vzz comes out as +73.8 (asymmetry 0.58) at Pu. That isn't given as a value, since the f shell may be partly filled, and this calculation can't be relied on for which of its orbitals are filled.", "By Löwdin's projections, O1's p orbital along the axis of Vzz holds 1.46 electrons, and the two across it 1.59 each on average; O2's p orbital along the axis of Vzz holds 1.70 electrons, and the two across it 1.60 each on average. These counts move charge from anions to cations, so they compare only between sites with like neighbours, and to about 0.03 electron. In our tests an imbalance of under 0.2 electron followed the gradient poorly.", "Where the asymmetry is near 1, Vzz's sign and axis say little.", "The remaining notes are on the crystal's structure and ground state.", "The ground state's moments on plutonium are the spins alone, without the orbital moments that spin–orbit coupling brings. The real moments on plutonium, and their order, may be quite different, or they may vanish.", "The magnetic order is undecided, since the lowest states are too close to rank with confidence.", "The gap depends on the order: in r²SCAN+U and on the same k-points, another state, with a net moment of 2.0 μB per formula unit, has a gap that is 0.14 eV narrower.", "The electrons with a U may settle in several states, and this is the lowest that a search found in this cell."]}, "run_times": {"this_property": ["r²SCAN+U single point with electric field gradients (20 atoms, 108 k-points, spin-polarised): 82 s on 16 vCPUs (Intel Xeon).", "r²SCAN+U single point (20 atoms, 108 k-points, spin-polarised): 93 s on 16 vCPUs (Intel Xeon).", "Together these used 47 vCPU-minutes."]}}